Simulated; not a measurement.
{"formula": "BaZn2Sn2", "space_group": "I4/mmm", "property": "plasma frequency and Fermi velocity", "method": {"name": "r²SCAN", "program": "The DFT code and BoltzTraP2 26.3.1", "known_error": "In our tests on 28 metals, its plasma frequencies missed the measured ones by 13% in the median and were mostly too high, most of all in the magnets Fe and FeSn, at 1.7 and 2.6 times the measured."}, "notes": ["BoltzTraP2 interpolated the bands from 6902 irreducible k-points. The sums over the Fermi surface are at 300 K, without spin–orbit coupling. The plasma frequency is Drude's, unscreened. All electrons are taken to have one mean free path λ, which isn't calculated. Correlations that make electrons heavier are left out."], "caution": "The crystal's structure or ground state is in some doubt; see the notes after the results.", "structure": {"cell": {"a": 4.813, "c": 11.223}, "sites": [["Ba", "2a", 0, 0, 0], ["Zn", "4d", 0, 0.5, 0.25], ["Sn", "4e", 0, 0, 0.371]], "relaxed_in": "r²SCAN", "starting_structure": "a calculated one from the Open Quantum Materials Database"}, "values": {"plasma_frequency_eV": 3.54, "rms_fermi_velocity_1e5_m_per_s": 7.72, "resistivity_times_mean_free_path_1e-16_ohm_m2": 32.4, "lowest_plasma_frequency_eV": 2.72, "highest_plasma_frequency_eV": 3.88, "resistivity_times_mean_free_path_along_best_axis_1e-16_ohm_m2": 28.1, "resistivity_times_mean_free_path_along_worst_axis_1e-16_ohm_m2": 46.6}, "ground_state": {"method": "r²SCAN", "program": "dft", "energy_above_hull_meV_per_atom": 19, "magnetic_order": "none"}, "notes_on_the_results": {"notes": ["The plasma frequency is 3.88 eV in the ab plane and 2.72 along c, with a root mean square of 3.54. On their own k-mesh, these sums have 0.21 states per eV and atom at the Fermi level.", "The resistivity times λ is 28.1 × 10⁻¹⁶ Ω m² in the ab plane and 46.6 along c, with a harmonic mean of 32.4.", "The remaining notes are on the crystal's structure and ground state.", "The crystal lies 19 meV per atom above another structure of this formula, a measured one (COD 7222661) in space group P4/nmm."]}, "run_times": {"this_property": ["r²SCAN single point with band energies, 7 runs (5 atoms, 400 k-points): from 13 s (bands at 66 k-points) to 51 s (bands at 320 k-points) on 4 vCPUs (Intel Xeon), summing to 3.9 min.", "r²SCAN single point with band energies, 5 runs (5 atoms, 400 k-points): from 7 s (bands at 380 k-points) to 49 s (bands at 3,451 k-points) on 16 vCPUs (Intel Xeon), summing to 2.5 min.", "BoltzTraP2, band interpolation and Boltzmann transport, 5 runs (5 atoms, 4 bands): from 9 s (380 irreducible k-points) to 60 s (2,616 irreducible k-points) on 4 vCPUs (AMD EPYC), summing to 1.8 min.", "BoltzTraP2, band interpolation and Boltzmann transport (5 atoms, 4 bands, 6,902 irreducible k-points): 3.3 min on 32 vCPUs (Intel Xeon).", "Together these used 2.8 vCPU-hours."]}}